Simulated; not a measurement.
{"formula": "Zr6RuTe2", "space_group": "P-62m", "property": "Bader charges", "method": {"name": "r²SCAN, with Bader's analysis of the density", "program": "our DFT code", "known_error": "In our tests on over 100 crystals, our DFT code's and VASP's mean charges of an element differed by 0.01 e in the median, and by about 0.3 e at most, in perchlorates, where our DFT code's match a calculation with all the electrons."}, "notes": ["Sites are numbered by element in the order of the structure's list, and are given only where an element's atoms differ by 0.05 e or more.", "A Bader charge is not an oxidation state: in a salt it's usually smaller, and in an alloy it also counts how the atoms share the space.", "Our own script averages the atoms' charges, and gives any maximum of the density on a bond between two like atoms of a non-metal or metalloid to those atoms.", "Electrons between the atoms, as in an electride, count as an atom's unless the density has a maximum there.", "The values leave out spin–orbit coupling."], "values": {"mean_charges_e": {"Zr": 0.97, "Ru": -2.45, "Te": -1.69}, "charges_of_unlike_sites_e": {"Zr1": 0.9, "Zr2": 1.05}, "mean_basin_volumes_Å3": {"Zr": 18.0, "Ru": 26.8, "Te": 30.2}}, "structure": {"cell": {"a": 7.881, "c": 3.629}, "sites": [["Zr", "3f", 0.4064, 0, 0], ["Zr", "3g", 0.7531, 0, 0.5], ["Ru", "1a", 0, 0, 0], ["Te", "2d", "1/3", "2/3", 0.5]], "relaxed_in": "r²SCAN", "starting_structure": "a calculated one from the Materials Cloud three-dimensional crystals database, as copied in the data set Massive Atomic Diversity"}, "ground_state": {"method": "r²SCAN", "program": "our DFT code", "energy_above_hull_meV_per_atom": 1, "magnetic_order": "none"}, "run_times": {"this_property": ["Our DFT code, r²SCAN single point with Bader charges (9 atoms, 686 k-points): 60 s on 4 vCPUs (Intel Xeon)."]}}